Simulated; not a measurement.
{"formula": "Sr2MgCrN4", "space_group": "Pmmn", "property": "electronic permittivity and Born charges", "method": {"name": "HSE06 perturbation theory, with the ions held, on the structure from r²SCAN", "program": "dft", "known_error": "In our tests of HSE06 on 19 crystals without moments, the electronic permittivity was typically 2% from the measured one, and at worst 35% too low."}, "notes": ["The indices and the reflectance, at normal incidence, hold well below the gap and above the vibrations, and the polarisability is by Clausius and Mossotti's relation. A single permittivity is a mean over directions, and the single index and the reflectance follow from the mean electronic permittivity. The principal indices are listed lowest first, and the birefringence is their spread.", "Tensors have x along a and y in the plane of a and b, and a Born tensor is that of the atom at its site's listed position, with a row for each direction of the field. An element's sites are numbered in the structure's order.", "The structure's stability wasn't tested in HSE06.", "The remaining notes are on the crystal's structure and ground state.", "The gap in r²SCAN is typically 20 to 30% too narrow, by our tests."], "caution": "Some of these results are doubtful; see the notes after them.", "values": {"electronic_permittivity": 5.26, "refractive_index": 2.29, "principal_refractive_indices": [2.217, 2.304, 2.358], "birefringence": 0.141, "reflectance_below_the_gap": 0.154, "electronic_polarisability_Å3_per_formula_unit": 16.8, "electronic_permittivity_tensor": [[5.31, 0, 0], [0, 5.56, 0], [0, 0, 4.91]], "born_charges_e": [{"site": "Sr", "mean": 2.34, "tensor": [[2.5, 0, 0], [0, 2.04, -0.1], [0, 0.41, 2.47]]}, {"site": "Mg", "mean": 2.53, "tensor": [[2.66, 0, 0], [0, 2.98, 0], [0, 0, 1.95]]}, {"site": "Cr", "mean": 3.22, "tensor": [[3.13, 0, 0], [0, 3.91, 0], [0, 0, 2.61]]}, {"site": "N1", "mean": -2.68, "tensor": [[-1.61, 0, 0], [0, -3.95, -1.76], [0, -1.09, -2.5]]}, {"site": "N2", "mean": -2.52, "tensor": [[-3.79, 0, -1.36], [0, -1.53, 0], [-1.0, 0, -2.26]]}]}, "structure": {"origin_choice": 2, "cell": {"a": 5.724, "b": 6.939, "c": 6.045}, "sites": [["Sr", "4e", 0.25, 0.0023, 0.2391], ["Mg", "2a", 0.25, 0.25, 0.7896], ["Cr", "2b", 0.25, 0.75, 0.8058], ["N", "4e", 0.25, 0.5346, 0.6554], ["N", "4f", 0.5119, 0.25, 0.0185]], "relaxed_in": "r²SCAN", "starting_structure": "a calculated one from the Alexandria database"}, "ground_state": {"method": "r²SCAN", "program": "dft", "energy_above_hull_meV_per_atom": 49, "magnetic_order": "none"}, "notes_on_the_results": {"notes": ["Where the gap without exact exchange is narrow or closed, as it is here, HSE06's electronic permittivity can be far off."]}, "run_times": {"this_property": ["HSE06 single point (16 atoms, 36 k-points): 18 s on 16 vCPUs (AMD EPYC).", "HSE06 DFPT permittivity and Born charges with their ground state (16 atoms, 36 k-points, further k-points of its own for the field's response): 76 s on 32 vCPUs (Intel Xeon).", "Together these used 45 vCPU-minutes."]}}